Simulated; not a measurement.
{"formula": "MnAl2Sb2(PO4)6", "space_group": "R-3", "property": "electronic permittivity and Born charges", "method": {"name": "HSE06 perturbation theory, with the ions held, on the structure from r²SCAN+U (U = 1.7 eV on Mn), in its magnetic order", "program": "dft", "known_error": "In our tests of HSE06 on 15 magnetic insulators, beside four in which it gave no value or didn't finish, the electronic permittivity was typically 6% from the measured one, and no crystal's mean error was much over 10%, except in two compounds of Eu, whose values were 20 and 51% too high."}, "notes": ["The indices and the reflectance, at normal incidence, hold well below the gap and above the vibrations, and the polarisability is by Clausius and Mossotti's relation. A single permittivity is a mean over directions, and the single index and the reflectance follow from the mean electronic permittivity. The principal indices are listed lowest first, and the birefringence is their spread.", "Tensors have x along a and y in the plane of a and b, and a Born tensor is that of the atom at its site's listed position, with a row for each direction of the field. An element's sites are numbered in the structure's order.", "The structure's stability wasn't tested in HSE06.", "The values leave out spin–orbit coupling.", "The remaining notes are on the crystal's structure and ground state.", "In our tests on oxides of divalent Mn or Ni, the gap in r²SCAN with a U was mostly too narrow, by up to 1.8 eV.", "r²SCAN+U can choose the wrong magnetic order, or give one to a crystal that really has none."], "caution": "The crystal's structure or ground state is in some doubt; see the notes after the results.", "values": {"electronic_permittivity": 2.69, "refractive_index": 1.64, "principal_refractive_indices": [1.628, 1.647, 1.647], "birefringence": 0.019, "reflectance_below_the_gap": 0.059, "electronic_polarisability_Å3_per_formula_unit": 36.5, "electronic_permittivity_tensor": [[2.71, 0, 0], [0, 2.71, 0], [0, 0, 2.65]], "born_charges_e": [{"site": "Mn", "mean": 2.55, "tensor": [[2.46, -0.13, 0], [0.13, 2.46, 0], [0, 0, 2.75]]}, {"site": "Al", "mean": 3.54, "tensor": [[3.34, -0.19, 0], [0.19, 3.34, 0], [0, 0, 3.94]]}, {"site": "Sb", "mean": 4.91, "tensor": [[5.17, -0.43, 0], [0.43, 5.17, 0], [0, 0, 4.41]]}, {"site": "P", "mean": 3.75, "tensor": [[4.02, 0.29, -0.05], [-0.57, 3.69, 0.27], [0.43, 0.07, 3.54]]}, {"site": "O1", "mean": -1.69, "tensor": [[-1.29, 0.32, -0.43], [0.35, -1.7, 0.64], [-0.47, 0.67, -2.08]]}, {"site": "O2", "mean": -1.8, "tensor": [[-1.82, 0.79, -0.05], [0.83, -2.04, 0.05], [-0.12, 0.24, -1.54]]}, {"site": "O3", "mean": -1.75, "tensor": [[-1.53, 0.39, 0.64], [0.53, -1.73, -0.87], [0.55, -0.58, -1.99]]}, {"site": "O4", "mean": -1.75, "tensor": [[-1.51, 0.74, 0.26], [0.94, -2.57, -0.44], [0.37, -0.64, -1.16]]}]}, "structure": {"cell": {"a": 8.32, "c": 21.22}, "sites": [["Mn", "3a", 0, 0, 0], ["Al", "6c", 0, 0, 0.1442], ["Sb", "6c", 0, 0, 0.3579], ["P", "18f", 0.0104, 0.2923, 0.7517], ["O", "18f", 0.0067, 0.1901, 0.8098], ["O", "18f", -0.0145, 0.8187, 0.9157], ["O", "18f", 0.069, 0.2222, 0.6926], ["O", "18f", 0.0734, 0.2174, 0.4106]], "relaxed_in": "r²SCAN+U (U = 1.7 eV on Mn)", "starting_structure": "a calculated one from the Materials Project"}, "ground_state": {"method": "r²SCAN+U", "program": "dft", "energy_above_hull_meV_per_atom": 0, "magnetic_order": "ferromagnetic", "kind_of_order_is_decided_in_this_method": false}, "notes_on_the_results": {"notes": ["The remaining notes are on the crystal's structure and ground state.", "The magnetic order is undecided, since the lowest states are too close to rank with confidence. The spins lie 8.3 Å or more apart and hardly couple, so they would be paramagnetic at all but the lowest temperatures."]}, "run_times": {"this_property": ["HSE06 single point (35 atoms, 9 k-points, spin-polarised): 23 s on 16 vCPUs (AMD EPYC).", "HSE06 DFPT permittivity and Born charges with their ground state (35 atoms, 9 k-points, further k-points of its own for the field's response, spin-polarised): 3.0 min on 32 vCPUs (AMD EPYC).", "Together these used 1.7 vCPU-hours."]}}